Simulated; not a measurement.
{"formula": "Th2Fe2In", "space_group": "Cmmm", "property": "relaxed structure and formation energy", "method": {"name": "r²SCAN", "program": "our DFT code", "known_error": "On magnetic metals in our tests, it missed measured formation enthalpies by 0.08 eV per atom and volumes by 2% on average. Its competing phases and elements may have used any of our builds. Put on one zero, their energies agreed within 0.13 meV per atom in nine of ten, but about one magnetic run in fifty ended in another state."}, "notes": ["A learned potential took the relaxation's first steps, and DFT finished it. No distortion of lower symmetry was looked for, except any that an order of spins or orbitals brings, so the crystal may be unstable against one.", "The values with spin–orbit coupling rest on a further run, with no atom moved and the spins started along c. All the others leave it out. In our tests on ThN and ThTe, the coupling raised the formation energy by 0.01 eV per atom in our DFT code, but by 0.06 and 0.03 in VASP.", "The hull is built from a list of measured and predicted phases of these elements, in the same method. Most of those were relaxed by a learned potential and then loosely by DFT, which in a few left the potential's cell as it was.", "In our tests the cohesive energies of 22 transition metals missed by 0.4 eV per atom on average, and a compound carries its elements' errors in proportion.", "In our tests the cohesive energies of Th to Cm missed by up to 1 eV per atom.", "The states at the Fermi level are averaged over about 0.1 eV.", "Our list of phases has no other structure of this formula, so none was compared.", "r²SCAN puts the magnetic metals Cr, Fe and Co too low in energy beside many of their compounds, so one that has been made can seem unstable, most of all where that element is among its competing phases. In our tests, the formation energies of CoSb, Co₂P, Zr₂Co, HfCo₂, FeGe, FeSi and Cr₃Si lay about 0.1 to 0.2 eV per atom above measured ones, but those of Pt's alloys with Cr or Fe (CrPt₃, FePt, FePt₃ and Fe₃Pt) lay about as far below.", "Thorium has no stable isotope, so this crystal is radioactive.", "r²SCAN can give a metal moments that are too large, or that the real one lacks, and can choose the wrong order."], "caution": "Some of these results are doubtful; see the notes after them.", "structure": {"cell": {"a": 4.131, "b": 14.284, "c": 3.937}, "sites": [["Th", "4i", 0, 0.1381, 0], ["Fe", "4j", 0, 0.2946, 0.5], ["In", "2c", 0.5, 0, 0.5]], "relaxed_in": "r²SCAN", "before_relaxation": {"source": "a calculated one from the Open Quantum Materials Database", "space_group": "Cmmm", "cell": {"a": 3.882, "b": 14.484, "c": 3.991}, "sites": [["Th", "4i", 0, 0.1386, 0], ["Fe", "4j", 0, 0.2951, 0.5], ["In", "2c", 0.5, 0, 0.5]]}}, "values": {"formation_energy_eV_per_atom": -0.115, "energy_above_hull_meV_per_atom": 57, "cohesive_energy_eV_per_atom": 4.84, "band_gap_eV": 0.0, "states_at_fermi_level_per_eV_per_atom": 0.83, "unenhanced_sommerfeld_coefficient_mJ_per_K2_per_mol_of_atoms": 1.95, "density_g_per_cm3": 9.87, "volume_Å3_per_atom": 23.23, "magnetic_order": "antiferromagnetic", "kind_of_order_is_decided_in_this_method": true, "net_moment_μB_per_formula_unit": 0.0, "formation_energy_with_spin_orbit_eV_per_atom": -0.136, "band_gap_with_spin_orbit_eV": 0.0, "states_at_fermi_level_with_spin_orbit_per_eV_per_atom": 0.79, "dimensions_of_bonding": 3, "is_polar": false, "nearest_neighbours_Å": {"Fe–Fe": 2.43, "Fe–In": 2.93, "Th–Fe": 2.98}, "neighbours": {"Th": "6 Fe (2 at 2.98 and 4 at 3.01 Å), 4 In at 3.47 Å and 5 Th (2 at 3.81 and 3 at 3.94 Å)", "Fe": "2 Fe at 2.43 Å (117° apart), 1 In at 2.93 Å and 6 Th (2 at 2.98 and 4 at 3.01 Å)", "In": "2 Fe at 2.93 Å (180° apart) and 8 Th at 3.47 Å"}, "shortest_distances_of_other_pairs_Å": {"In–In": 3.94}, "lowest_mixture_of_other_formulas": [{"formula": "Th3In", "space_group": "Pm-3m", "share_of_atoms": 0.4, "formation_energy_eV_per_atom": -0.22, "structure_is_from": "the Materials Project"}, {"formula": "Fe", "share_of_atoms": 0.4}, {"formula": "ThIn", "space_group": "Pbcm", "share_of_atoms": 0.2, "formation_energy_eV_per_atom": -0.416}], "energy_above_that_mixture_meV_per_atom": 57}, "notes_on_the_results": {"notes": ["The formation energy is relative to fcc Th, ferromagnetic bcc Fe and tetragonal In.", "In its magnetic order, a distortion shifts atoms by up to 0.03 Å, which is averaged out in the structure that is given."]}, "run_times": {"relaxation_and_ground_state": ["The learned potential PET-OMat, first guess at the structure, which DFT may not use (5 atoms): 10 s on 4 vCPUs (AMD EPYC).", "Our DFT code, r²SCAN single point, 21 runs: from 9 s (5 atoms, 280 k-points, light settings) to 47 s (5 atoms, 768 k-points, spin-polarised) on 4 vCPUs (Intel Xeon), summing to 9.0 min.", "Our DFT code, r²SCAN single point, 8 runs (spin-polarised): from 9 s (10 atoms, 144 k-points, light settings) to 1.8 min (20 atoms, 192 k-points) on 16 vCPUs (Intel Xeon), summing to 4.3 min.", "Our DFT code, r²SCAN relaxation, 6 runs (spin-polarised): from 16 s (5 atoms, 336 k-points, 8 steps) to 83 s (20 atoms, 96 k-points, 6 steps) on 16 vCPUs (Intel Xeon), summing to 4.4 min.", "Our DFT code, r²SCAN single point (10 atoms, 135 k-points, spin-polarised, light settings): 31 s on 4 vCPUs (Intel Xeon).", "Our DFT code, r²SCAN single point with band energies (20 atoms, 192 k-points, bands at 130 k-points, spin-polarised): 2.0 min on 16 vCPUs (Intel Xeon).", "Our DFT code, r²SCAN single point with density of states (20 atoms, 40 k-points, 320-point k-mesh for the density of states, spin-polarised): 55 s on 16 vCPUs (Intel Xeon).", "Our DFT code, r²SCAN+SOC single point with density of states (20 atoms, 40 k-points, 320-point k-mesh for the density of states): 3.6 min on 16 vCPUs (Intel Xeon).", "Together these used 4.7 vCPU-hours."]}}